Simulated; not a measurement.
{"formula": "NaFe3(SO4)2(OH)6", "space_group": "C2", "property": "a calculation that gave no result", "of": {"calculation": "magnetocrystalline anisotropy", "settings": {"functional": "r2SCAN", "self-consistent": false}}, "method": {"name": "magnetocrystalline anisotropy, for the crystal as relaxed in r²SCAN+U (U = 2.5 eV on Fe)", "program": "dft"}, "notes": ["The remaining notes are on the crystal's structure and ground state.", "In our tests on oxides, the gap in r²SCAN with a U missed measured ones by 0.5 eV on average, and was about as often too wide as too narrow.", "r²SCAN+U can choose the wrong magnetic order, or give one to a crystal that really has none."], "caution": "The crystal's structure or ground state is in some doubt; see the notes after the results.", "structure": {"cell": {"a": 11.782, "b": 7.344, "c": 6.936, "beta": 121.2}, "sites": [["Na", "2a", 0, 0, 0], ["Fe", "2b", 0, 0.9816, 0.5], ["Fe", "4c", 0.249, 0.7327, 0.9998], ["H", "4c", 0.012, 0.6884, 0.6936], ["H", "4c", 0.0125, 0.2785, 0.692], ["H", "4c", 0.193, 0.4828, 0.7183], ["S", "4c", 0.1869, 0.4824, 0.3141], ["O", "4c", 0.069, 0.1708, 0.7434], ["O", "4c", 0.07, 0.7948, 0.7421], ["O", "4c", 0.098, 0.4832, 0.4037], ["O", "4c", 0.1613, 0.317, 0.1744], ["O", "4c", 0.1615, 0.6475, 0.1742], ["O", "4c", 0.1734, 0.9822, 0.4955], ["O", "4c", 0.2426, 0.483, 0.8827]], "relaxed_in": "r²SCAN+U (U = 2.5 eV on Fe)", "starting_structure": "a measured one from the Crystallography Open Database"}, "ground_state": {"method": "r²SCAN+U", "program": "dft", "energy_above_hull_meV_per_atom": 0, "magnetic_order": "antiferromagnetic"}, "notes_on_the_results": {"notes": ["The anisotropy is not settled, since the spins' response to spin–orbit coupling comes out unstable. An unstable response may be the method's fault, or the calculated collinear order may be no minimum.", "The remaining notes are on the crystal's structure and ground state.", "The crystal's relaxation began in space group R-3m with 26 atoms in the primitive cell, and didn't keep that symmetry.", "In rougher runs, whose k-points may differ, another magnetic order lies only 0.6 meV per Fe above the one that is given, and has a gap in r²SCAN+U that is about 0.3 eV narrower.", "A non-collinear magnetic order, of which none was calculated, is likely to be lower."]}, "run_times": {"this_calculation": ["r²SCAN single point with force-theorem magnetic anisotropy, stopped by an error, 3 runs (52 atoms, 24 k-points, spin-polarised): 3.2 to 4.5 min each on 16 vCPUs (AMD EPYC), summing to 11 min."]}}